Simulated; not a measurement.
{"formula": "V2FePtN", "space_group": "P4/mmm", "property": "plasma frequency and Fermi velocity", "method": {"name": "r²SCAN", "program": "The DFT code and BoltzTraP2 26.3.1", "known_error": "In our tests on 28 metals, its plasma frequencies missed the measured ones by 13% in the median and were mostly too high, most of all in the magnets Fe and FeSn, at 1.7 and 2.6 times the measured."}, "notes": ["BoltzTraP2 interpolated the bands from 308 irreducible k-points. The sums over the Fermi surface are at 300 K, without spin–orbit coupling. The plasma frequency is Drude's, unscreened. All electrons are taken to have one mean free path λ, which isn't calculated. Correlations that make electrons heavier are left out.", "These are the figures of the magnetic order that is given, and can change much with that order.", "The remaining notes are on the crystal's structure and ground state.", "r²SCAN can give a metal moments that are too large, or that the real one lacks, and can choose the wrong order."], "structure": {"cell": {"a": 3.931, "c": 3.863}, "sites": [["V", "2e", 0, 0.5, 0.5], ["Fe", "1a", 0, 0, 0], ["Pt", "1c", 0.5, 0.5, 0], ["N", "1b", 0, 0, 0.5]], "relaxed_in": "r²SCAN", "starting_structure": "a calculated one from the Open Quantum Materials Database"}, "values": {"plasma_frequency_eV": 4.56, "rms_fermi_velocity_1e5_m_per_s": 3.57, "resistivity_times_mean_free_path_1e-16_ohm_m2": 9.7, "lowest_plasma_frequency_eV": 4.46, "highest_plasma_frequency_eV": 4.61, "resistivity_times_mean_free_path_along_best_axis_1e-16_ohm_m2": 9.53, "resistivity_times_mean_free_path_along_worst_axis_1e-16_ohm_m2": 10.0, "spin_polarisation_of_current_percent": 24}, "ground_state": {"method": "r²SCAN", "program": "dft", "energy_above_hull_meV_per_atom": 137, "magnetic_order": "ferrimagnetic"}, "notes_on_the_results": {"notes": ["The plasma frequency is 4.61 eV in the ab plane and 4.46 along c, with a root mean square of 4.56.", "The resistivity times λ is 9.53 × 10⁻¹⁶ Ω m² in the ab plane and 10.0 along c, with a harmonic mean of 9.70.", "The mean plasma frequency is 3.59 eV for the majority spin and 2.81 eV for the minority spin, which add in squares. In these sums the two spins have 0.29 and 0.46 states per eV and atom, with root-mean-square velocities of 4.53 and 2.81 × 10⁵ m/s. With one relaxation time, the current's spin polarisation is 24%, in favour of the majority spin."]}, "run_times": {"this_property": ["r²SCAN single point with band energies (5 atoms, 1,458 k-points, bands at 128 k-points, spin-polarised): 24 s on 4 vCPUs (Intel Xeon).", "r²SCAN single point with band energies, 2 runs (5 atoms, 1,458 k-points, spin-polarised): 10 s (bands at 308 k-points) and 14 s (bands at 320 k-points) on 16 vCPUs.", "BoltzTraP2, band interpolation and Boltzmann transport, 2 runs (5 atoms, 11 bands): 10 s (308 irreducible k-points) and 11 s (128 irreducible k-points) on 4 vCPUs (Intel Xeon).", "Together these used 9.4 vCPU-minutes."]}}